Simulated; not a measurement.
{"formula": "MgTe", "space_group": "P6_3/mmc", "property": "point defect", "of": {"defect": "Sm on Mg's site"}, "method": {"name": "r²SCAN+rVV10 supercell at one k-point, searched from several starting structures in PBEsol, corrected for its size, and set against HSE06's band edges, with the 4f electrons of Sm held in the core, as many as Sm³⁺ has", "program": "VASP 6.6.1, with our DFT code for the band edges and the permittivity, and pydefect 0.10.1 for the correction", "known_error": "This sort of defect wasn't checked systematically, but donors' levels deeper than 0.1 eV were 0.4 eV from measured ones on average, and anion vacancies' 0.6 eV; any level at which the 4f shell of Sm gains or loses an electron is missing, and so is any charge that needs one; formation energies were 0.5 eV off for Schottky and Frenkel pairs, nearly all in halides, and a like calculation of neutral oxygen vacancies was 0.8 eV off."}, "notes": ["Charges from +1 to −1 were calculated, in a supercell of 48 atoms whose images lie 10.8 Å apart. There, at one mean-value k-point, away from Γ, VASP relaxed eight defect structures with PBEsol, and then, with r²SCAN+rVV10, the best at each charge that the defect held. A relaxation stops, often at its first step in the second functional, once it is predicted to gain under 4 meV more in the first or 8 meV in the second, and that gain is counted. One that runs out of steps may have up to 50 meV left. The size correction (after Kumagai and Oba) uses a static permittivity of 16.5 to 19.9 by axis.", "Only the nearest neighbours are listed, so longer bonds may be left out.", "The remaining notes are on the crystal's structure and ground state.", "The gap in r²SCAN+rVV10 is typically 20 to 30% too narrow, by our tests.", "With spin–orbit coupling a gap in r²SCAN+rVV10 is usually too narrow, so it needn't be nearer the real one than the gap without."], "caution": "Some of these results are doubtful; see the notes after them.", "structure": {"cell": {"a": 4.191, "c": 6.839}, "sites": [["Mg", "2a", 0, 0, 0], ["Te", "2c", "1/3", "2/3", 0.25]], "relaxed_in": "r²SCAN+rVV10", "starting_structure": "a calculated one from the Open Quantum Materials Database"}, "values": {"host_band_gap_eV": 1.51, "stable_charges": [1, 0], "transition_levels": [{"charges": "+1/0", "above_valence_band_eV": 1.5, "below_conduction_band_eV": 0.01, "kind": "shallow donor"}], "formation_energy_with_fermi_level_at_valence_band_top_eV": {"+1": -1.01, "0": 0.48}, "formation_energy_with_fermi_level_in_mid_gap_eV": -0.26, "growth_for_these_energies": {"favours_the_defect": "most", "chemical_potentials_from_elements_at_0_K_eV": {"Sm": -1.38, "Mg": 0.0}, "in_equilibrium_with": ["elemental Mg", "solid Sm₅Te₆ from Alexandria"]}}, "ground_state": {"method": "r²SCAN+rVV10", "program": "our DFT code", "energy_above_hull_meV_per_atom": 23, "magnetic_order": "none"}, "notes_on_the_results": {"notes": ["Aligned by the mean electrostatic potential, HSE06's valence-band top lies 0.25 eV below r²SCAN+rVV10's, and its conduction-band bottom 0.09 eV below r²SCAN+rVV10's, whose gap is 1.34 eV with the supercell's settings. These values leave out spin–orbit coupling, which narrows the ground state's gap by 0.25 eV. Unless it is said below, a deep level stays put while those edges move, so its depth changes by that edge's shift.", "The level (+1/0) is shallow: no deeper state of its electron was found by a search that began in PBEsol, and a hydrogen-like model with a calculated band mass of 0.29 free-electron masses binds it by roughly 0.013 eV.", "At a charge of +1, it has 6 Te at 3.05 Å and 2 Mg at 3.51 Å, where Mg had 6 Te at 2.96 Å and 2 Mg at 3.42 Å.", "The 4f electrons of Sm are held in the core, so any band edge, level or trapping that they would bring is left out. At a charge of −1 the extra electrons spread widely from each of the search's usual starting structures that settled in PBEsol, whose conduction band lies too low. So four distorted starting structures were relaxed again at a k-point where that band lies 0.32 eV higher. None gave a settled structure with those electrons localised in the gap. A DX centre isn't ruled out.", "With the Fermi level less than 1.01 eV above the valence-band top its energy is below zero, so it would form until it had pushed the Fermi level back.", "The remaining notes are on the crystal's structure and ground state.", "The crystal lies 23 meV per atom above another structure of this formula, a measured one (COD 1538744) in space group P6_3mc."]}, "run_times": {"this_property": ["Our DFT code, r²SCAN single point, 2 runs (4 atoms): 4 s (144 k-points) and 6 s (486 k-points) on 4 vCPUs (AMD EPYC).", "Our DFT code, r²SCAN single point with band energies, 3 runs (4 atoms): from 3 s (144 k-points, bands at 21 k-points) to 7 s (144 k-points, bands at 65 k-points) on 4 vCPUs (AMD EPYC), summing to 15 s.", "Our DFT code, HSE06 single point with band energies (4 atoms, 196 k-points, bands at 2 k-points): 23 s on 16 vCPUs (AMD EPYC).", "Our DFT code, r²SCAN DFPT Γ-point phonons, permittivity and Born charges with their ground state (4 atoms, 196 k-points, 600-point k-mesh for the density and further k-points of its own for the field's response): 49 s on 4 vCPUs (AMD EPYC).", "pydefect, finite-size charge corrections, 11 runs: 2 to 4 s each on 4 vCPUs, summing to 28 s.", "Its runs, timed or not, include those on the perfect crystal, and any on an element, but not those behind its hull of competing phases."]}}